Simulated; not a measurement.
{"formula": "CrN6H18I7", "space_group": "C2/m", "property": "effective masses", "method": {"name": "r²SCAN+U+rVV10 without spin–orbit coupling or phonons, as the bare bands' conductivity masses, averaged over each edge's carriers at 300 K", "program": "The DFT code and BoltzTraP2 26.3.1", "known_error": "We have no test on magnets or on crystals of molecules or on bands as narrow as its electrons', whose masses depend strongly on the functional and the U, and whose real carriers often hop as small polarons."}, "notes": ["A carrier's mass is the harmonic mean over directions.", "The distance to the next band is the least at one k-point, among the states within 0.1 eV of the edge.", "A density-of-states mass is that of one band with both spins which would hold as many carriers.", "Spin–orbit coupling on its heavy atoms can change the masses markedly.", "The moments are held in their order, which a real crystal may have lost at 300 K. Another order, even of nearly the same energy, can halve or double a heavy mass.", "These masses can depend strongly on the U, and with the same U two codes differed by a quarter in one of our tests. Real carriers in such a crystal may hop as small polarons, which are left out.", "Coordinates of k are in the reciprocal axes of the conventional cell.", "The remaining notes are on the crystal's structure and ground state.", "In our tests on oxides, the gap in r²SCAN with a U missed measured ones by 0.5 eV on average, and was about as often too wide as too narrow.", "With spin–orbit coupling a gap in r²SCAN+U+rVV10 is usually too narrow, so it needn't be nearer the real one than the gap without.", "r²SCAN+U+rVV10 can choose the wrong magnetic order, or give one to a crystal that really has none."], "caution": "The crystal's structure or ground state is in some doubt; see the notes after the results.", "values": {"electron_mass_mₑ": 4.0, "electron_masses_by_direction_mₑ": {"normal to the bc plane": 2.0, "along c": 4.7, "along b": 21}, "electron_density_of_states_mass_mₑ": 5.7, "effective_density_of_conduction_states_at_300_K_per_cm3": 3.4e+20, "conduction_bottom_at": "near k = (0, 0, 0.33)", "distance_to_the_next_conduction_band_of_its_spin_eV": 0.22, "distance_to_the_conduction_bottom_of_the_other_spin_eV": 0.01, "hole_mass_mₑ": 2.0, "hole_masses_by_direction_mₑ": {"along a": 1.1, "along b": 1.9, "normal to the ab plane": 23}, "hole_density_of_states_mass_mₑ": 3.2, "effective_density_of_valence_states_at_300_K_per_cm3": 1.5e+20, "valence_top_at": "Γ", "distance_to_the_next_valence_band_of_its_spin_eV": 0.04, "distance_to_the_valence_top_of_the_other_spin_eV": 0.0}, "structure": {"cell": {"a": 15.929, "b": 7.78, "c": 9.446, "beta": 121.93}, "sites": [["Cr", "2a", 0, 0, 0], ["N", "4i", 0.1422, 0, 0.0443], ["N", "8j", 0.0437, 0.1923, 0.1803], ["H", "4i", 0.1948, 0, 0.1699], ["H", "8j", 0.014, 0.2682, 0.839], ["H", "8j", 0.0929, 0.2761, 0.1783], ["H", "8j", 0.0774, 0.1511, 0.301], ["H", "8j", 0.1585, 0.1044, -0.0024], ["I", "2d", 0, 0.5, 0.5], ["I", "4i", 0.1021, 0, 0.6262], ["I", "4i", 0.3116, 0, 0.4864], ["I", "4i", 0.3339, 0, 0.9575]], "relaxed_in": "r²SCAN+U+rVV10 (U = 1 eV on Cr)", "starting_structure": "a calculated one from the Materials Project"}, "ground_state": {"method": "r²SCAN+U+rVV10", "program": "dft", "energy_above_hull_meV_per_atom": 18, "magnetic_order": "ferromagnetic", "kind_of_order_is_decided_in_this_method": false}, "notes_on_the_results": {"notes": ["The valence band comes within 0.02 eV of its top at a point near k = (0, 0, 0.33) too.", "The remaining notes are on the crystal's structure and ground state.", "The magnetic order is undecided, since the lowest states are too close to rank with confidence. The spins lie 7.8 Å or more apart and hardly couple, so they would be paramagnetic at all but the lowest temperatures."]}, "run_times": {"this_property": ["r²SCAN+U+rVV10 single point with band energies, 6 runs (32 atoms, 108 k-points, spin-polarised): from 54 s (bands at 260 k-points) to 99 s (bands at 320 k-points) on 16 vCPUs, summing to 7.2 min.", "BoltzTraP2, band interpolation and Boltzmann transport (32 atoms, 12 bands, 524 irreducible k-points): 7 s on 4 vCPUs (AMD EPYC).", "Together these used 1.9 vCPU-hours."]}}